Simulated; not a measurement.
{"material": "amorphous SiO₂/largely crystalline HfO₂ with an oxide layer of 50% In and 50% Li, at 3.6×10¹⁴ cations/cm²", "family": "thinner and thicker dipole layers between amorphous silica and largely crystalline hafnia", "design": {"dopant": "Li", "codopant": "In", "share": 50, "cations": 4}, "added_cations_1e14_per_cm2": {"In": 1.81, "Li": 1.81}, "method": "Learned potentials made this structure. NEP89 quenched the two films, and PET-MAD relaxed them, and then, with every mass set to 25 u, melted the middle of the stack at 5000 K, held it at 3200 K for 4.5 ps, cooled it to 1400 K in 9 ps and then to 100 K, and relaxed it. r²SCAN at 500 eV (PAW, Γ point, dipole correction) then relaxed it for up to 12 steps, towards 0.12 eV/Å. Atoms tagged 0 stayed where the potentials put them, and those tagged 2 moved as one body. The undoped stacks' and crystalline oxides' values were calculated beforehand in the DFT code, with the same PAW files. A threshold shift is the vacuum step of a blank, which is the same stack with a layer of HfO₂, less this stack's. The blank's layer has as many cations as this one. What HSE06 adds to the blank is taken from a blank with eight. No cell was tested for whether bonds still join the silica to the hafnia.", "check_against_measurements": "At this dose the method failed its check. With La, Al and Y, mean shifts from the blank were 0.165 V off, where predicting no shift gives 0.166, though the three came out in the measured order. From the stack with no layer, which wasn't the check's zero, they were 0.05 V off. The measured values were interpolated or scaled from other doses, and the other elements and quantities are unchecked at this one. No measured shift was compared for In. No measured shift was compared for Li.", "limits": "There is no silicon channel, gate metal or fixed charge, and the layer was put at the interface by hand. The potentials have no explicit long-range electrostatics. PET-MAD's energies favour large dipoles more than r²SCAN's do, so it probably exaggerates differences between layers. The slab's free faces can set its gap. The melt's height is fixed by an assumed volume for each oxide, which the added thickness mostly repeats.", "note": "This is one small glass. Its step scatters from glass to glass by 0.6 to 1.2 V, depending on the layer, so only the mean of many is a prediction. A state's shares are as the DFT code divides it among the atoms, and another division would give other shares.", "zero_of_the_shifts": "The blank only adds HfO₂ to HfO₂, which should shift nothing, yet its vacuum step lies 0.21 ± 0.05 V from that of the stack with no layer, for an unknown cause. So the zero of these shifts is unsure by about that much, and those from the blank were mostly more negative than the measured ones.", "threshold_shift_of_all_cells_V": {"mean": -0.477, "standard_error": 0.083, "cells": 128, "mean_from_the_stack_with_no_layer": -0.264}, "r2SCAN": {"vacuum_step_hafnia_less_silica_eV": -0.826, "slab_gap_eV": 3.986, "highest_filled_state_shares": {"Si": 0.0, "O": 0.96, "Hf": 0.04, "In": 0.0, "Li": 0.0}, "lowest_empty_state_shares": {"Si": 0.04, "O": 0.58, "Hf": 0.12, "In": 0.26, "Li": 0.0}, "threshold_shift_V": -0.867, "largest_force_left_eV_per_angstrom": 0.098, "dopants": {"In": {"effective_coordination_number": 4.79, "oxygen_bond_angstrom": 2.115, "share_of_its_oxygens_on_Si": 0.62, "share_of_its_oxygens_on_Hf": 0.62}, "Li": {"effective_coordination_number": 3.06, "oxygen_bond_angstrom": 1.993, "share_of_its_oxygens_on_Si": 0.57, "share_of_its_oxygens_on_Hf": 0.86}}, "Si_O_Si_bridges": 42, "oxygens_on_one_Si": 12, "O_O_bonds": 0}, "structure_from_the_learned_potentials": {"cell_angstrom": [10.5, 10.5, 28.0], "elements": "Si Si O O O Si O Si Si O O Si O O Si O O O O O O Si O O Si Si Si Si O O O Si O O O O Si O Si O O O O O Si O O O Si O O Si O Si O O Si O O O Si O Si O O O O O Si O Si O Hf O Hf O O O O O O O O O Hf Hf Hf Hf O O O O O O O Hf Hf Hf O O O O O Hf Hf O O O O Hf O Hf O O O Hf O Hf Hf O Hf O O Hf O O O O Hf Hf Hf O Hf O O O O O Hf O Hf O O O O In O Li O In Li O", "tags": "11010011101110000100101101000010011000100000001101111100010111110011101111111111112121212122211211222122222122221212212212121221212111212111122211111111", "positions_angstrom": [[8.911, 5.978, 12.356], [5.678, 7.502, 9.803], [6.332, 1.3, 5.488], [5.207, 2.851, 12.759], [5.314, 8.679, 8.695], [4.929, 1.329, 6.341], [5.937, 4.307, 10.821], [7.484, 3.803, 10.749], [1.529, 1.731, 12.672], [9.841, 3.925, 7.215], [7.448, 2.248, 11.414], [0.524, 2.807, 15.29], [3.372, 3.407, 10.806], [1.359, 10.039, 5.734], [8.41, 9.022, 7.682], [3.289, 8.158, 5.914], [5.456, 6.79, 6.711], [8.58, 4.578, 11.61], [3.045, 9.826, 7.927], [9.927, 9.384, 7.253], [4.392, 6.59, 10.279], [8.284, 3.799, 7.676], [2.986, 1.12, 12.321], [2.878, 6.286, 14.698], [10.483, 0.13, 6.379], [4.341, 5.708, 14.242], [7.74, 1.018, 6.262], [6.879, 6.454, 7.405], [4.402, 2.863, 6.421], [0.426, 1.409, 7.249], [1.077, 2.997, 11.724], [3.821, 6.833, 6.694], [3.861, 0.31, 5.651], [9.547, 2.428, 14.738], [8.726, 9.706, 11.818], [8.003, 7.577, 7.077], [0.567, 2.962, 7.641], [3.082, 6.84, 8.172], [1.723, 3.623, 10.385], [7.867, 2.301, 7.248], [8.279, 9.181, 9.274], [9.19, 0.723, 5.508], [6.716, 6.516, 9.024], [3.444, 5.372, 6.067], [4.472, 10.071, 8.7], [1.948, 3.514, 7.066], [8.688, 8.382, 14.465], [4.15, 10.498, 10.221], [2.856, 9.693, 6.297], [7.671, 6.129, 13.38], [10.306, 5.856, 13.108], [3.329, 5.77, 9.334], [6.534, 8.199, 10.992], [8.128, 1.973, 15.339], [8.104, 3.951, 9.268], [0.556, 2.949, 9.259], [3.469, 4.04, 7.017], [1.259, 8.282, 13.836], [7.447, 10.14, 7.044], [3.731, 9.105, 12.483], [6.392, 1.781, 12.622], [5.626, 0.397, 12.333], [4.614, 3.952, 11.737], [7.623, 3.052, 16.403], [3.98, 4.497, 8.522], [5.157, 0.792, 7.875], [1.917, 5.219, 9.989], [0.379, 0.616, 12.467], [4.093, 0.005, 11.848], [7.414, 4.981, 6.98], [8.14, 8.576, 10.826], [8.953, 7.21, 11.242], [7.289, 6.995, 18.268], [2.156, 2.752, 18.894], [9.26, 9.26, 16.393], [1.591, 2.367, 14.174], [0.596, 4.376, 15.811], [5.876, 2.739, 18.819], [10.286, 10.318, 15.087], [1.82, 5.488, 18.369], [5.701, 8.089, 18.895], [9.718, 5.449, 18.187], [2.303, 9.588, 22.504], [7.296, 5.904, 16.471], [2.3, 2.903, 20.978], [3.92, 8.96, 18.045], [5.8, 8.152, 20.984], [10.186, 9.401, 13.402], [4.051, 6.749, 20.498], [0.798, 2.141, 16.748], [9.302, 9.584, 22.509], [7.55, 9.271, 20.691], [2.3, 1.527, 22.451], [5.181, 7.161, 14.282], [9.704, 2.636, 18.804], [4.053, 0.238, 22.076], [0.43, 7.062, 18.355], [5.981, 4.097, 16.903], [2.301, 6.778, 22.454], [0.551, 9.271, 20.688], [0.554, 6.75, 20.497], [5.159, 4.714, 15.182], [0.551, 4.021, 20.686], [5.801, 2.904, 20.978], [7.552, 0.237, 22.077], [2.298, 4.336, 22.505], [7.549, 6.751, 20.498], [7.246, 8.52, 16.659], [4.05, 1.5, 20.494], [7.551, 5.487, 22.077], [0.553, 1.499, 20.493], [9.301, 2.903, 20.978], [9.106, 7.916, 18.795], [5.802, 4.332, 22.508], [3.941, 7.128, 17.2], [4.051, 5.487, 22.079], [7.552, 1.499, 20.494], [7.11, 7.138, 14.933], [0.552, 5.487, 22.076], [9.301, 6.774, 22.451], [0.836, 1.01, 18.47], [4.051, 4.022, 20.69], [7.17, 1.656, 14.038], [9.301, 8.153, 20.982], [2.232, 8.134, 18.892], [4.054, 9.274, 20.687], [9.301, 1.523, 22.447], [2.714, 0.265, 18.151], [2.302, 8.154, 20.981], [5.853, 0.152, 16.322], [0.552, 0.238, 22.074], [5.313, 0.07, 18.148], [3.86, 5.756, 18.534], [10.15, 10.121, 17.928], [5.8, 9.581, 22.512], [5.053, 1.924, 16.371], [9.302, 4.334, 22.506], [0.123, 7.586, 16.419], [4.091, 1.974, 18.26], [7.925, 0.54, 16.158], [0.491, 3.993, 17.966], [5.802, 1.522, 22.446], [7.552, 4.022, 20.688], [5.798, 6.773, 22.453], [4.149, 5.152, 12.717], [3.322, 8.411, 14.332], [3.992, 3.989, 17.569], [7.753, 2.043, 18.624], [4.264, 9.459, 15.933], [0.779, 6.341, 14.793], [9.251, 1.002, 11.392], [5.933, 5.43, 18.498]]}, "structure_after_r2SCAN": {"cell_angstrom": [10.5, 10.5, 28.0], "elements": "Si Si O O O Si O Si Si O O Si O O Si O O O O O O Si O O Si Si Si Si O O O Si O O O O Si O Si O O O O O Si O O O Si O O Si O Si O O Si O O O Si O Si O O O O O Si O Si O Hf O Hf O O O O O O O O O Hf Hf Hf Hf O O O O O O O Hf Hf Hf O O O O O Hf Hf O O O O Hf O Hf O O O Hf O Hf Hf O Hf O O Hf O O O O Hf Hf Hf O Hf O O O O O Hf O Hf O O O O In O Li O In Li O", "tags": "11010011101110000100101101000010011000100000001101111100010111110011101111111111112121212122211211222122222122221212212212121221212111212111122211111111", "positions_angstrom": [[8.782, 5.983, 12.312], [5.656, 7.492, 9.793], [6.332, 1.3, 5.488], [5.09, 2.846, 12.688], [5.314, 8.679, 8.695], [4.929, 1.329, 6.341], [5.849, 4.243, 10.713], [7.4, 3.768, 10.715], [1.394, 1.777, 12.638], [9.841, 3.925, 7.215], [7.341, 2.212, 11.396], [0.25, 2.92, 15.164], [3.312, 3.305, 10.686], [1.359, 10.039, 5.734], [8.41, 9.022, 7.682], [3.289, 8.158, 5.914], [5.456, 6.79, 6.711], [8.44, 4.561, 11.615], [3.045, 9.826, 7.927], [9.927, 9.384, 7.253], [4.379, 6.587, 10.263], [8.284, 3.799, 7.676], [2.846, 1.13, 12.313], [2.659, 6.315, 14.441], [10.483, 0.13, 6.379], [4.125, 5.751, 14.022], [7.74, 1.018, 6.262], [6.879, 6.454, 7.405], [4.402, 2.863, 6.421], [0.426, 1.409, 7.249], [1.032, 3.087, 11.724], [3.821, 6.833, 6.694], [3.861, 0.31, 5.651], [9.264, 2.581, 14.6], [8.585, 9.757, 11.779], [8.003, 7.577, 7.077], [0.567, 2.962, 7.641], [3.082, 6.84, 8.172], [1.687, 3.628, 10.362], [7.867, 2.301, 7.248], [8.279, 9.181, 9.274], [9.19, 0.723, 5.508], [6.716, 6.516, 9.024], [3.444, 5.372, 6.067], [4.472, 10.071, 8.7], [1.948, 3.514, 7.066], [8.466, 8.468, 14.353], [4.093, 10.568, 10.18], [2.856, 9.693, 6.297], [7.534, 6.166, 13.317], [10.191, 5.857, 13.022], [3.313, 5.77, 9.329], [6.465, 8.22, 10.986], [7.895, 2.088, 15.293], [8.104, 3.951, 9.268], [0.556, 2.949, 9.259], [3.469, 4.04, 7.017], [1.062, 8.404, 13.809], [7.447, 10.14, 7.044], [3.536, 9.092, 12.337], [6.248, 1.75, 12.58], [5.468, 0.369, 12.329], [4.52, 3.903, 11.621], [7.332, 3.217, 16.268], [3.98, 4.497, 8.522], [5.157, 0.792, 7.875], [1.908, 5.223, 9.982], [0.23, 0.69, 12.385], [3.94, 0.015, 11.797], [7.414, 4.981, 6.98], [8.062, 8.59, 10.808], [8.854, 7.217, 11.2], [6.914, 7.155, 18.096], [1.798, 2.91, 18.713], [8.932, 9.379, 16.286], [1.378, 2.395, 14.148], [0.35, 4.485, 15.677], [5.515, 2.908, 18.633], [9.951, 10.475, 14.997], [1.462, 5.644, 18.217], [5.315, 8.243, 18.699], [9.374, 5.603, 18.021], [1.924, 9.754, 22.318], [6.974, 6.042, 16.334], [1.922, 3.07, 20.793], [3.57, 9.136, 17.842], [5.422, 8.319, 20.798], [9.995, 9.506, 13.357], [3.672, 6.915, 20.312], [0.402, 2.248, 16.625], [8.924, 9.75, 22.323], [7.172, 9.437, 20.506], [1.922, 1.694, 22.265], [4.968, 7.205, 14.049], [9.327, 2.776, 18.637], [3.674, 0.404, 21.89], [0.083, 7.221, 18.194], [5.659, 4.231, 16.765], [1.923, 6.944, 22.268], [0.173, 9.437, 20.503], [0.176, 6.916, 20.312], [4.915, 4.777, 14.994], [0.172, 4.187, 20.5], [5.423, 3.071, 20.793], [7.174, 0.403, 21.891], [1.92, 4.502, 22.319], [7.171, 6.917, 20.312], [6.908, 8.664, 16.465], [3.672, 1.666, 20.309], [7.173, 5.654, 21.892], [0.175, 1.665, 20.307], [8.923, 3.07, 20.792], [8.724, 8.07, 18.596], [5.424, 4.498, 22.322], [3.541, 7.297, 16.968], [3.672, 5.654, 21.894], [7.174, 1.666, 20.308], [6.868, 7.24, 14.777], [0.174, 5.653, 21.89], [8.923, 6.941, 22.266], [0.496, 1.137, 18.315], [3.673, 4.188, 20.505], [6.94, 1.614, 14.036], [8.923, 8.32, 20.797], [1.89, 8.292, 18.712], [3.676, 9.44, 20.501], [8.923, 1.69, 22.261], [2.38, 0.434, 17.948], [1.924, 8.32, 20.796], [5.576, 0.322, 16.175], [0.174, 0.404, 21.889], [4.974, 0.232, 17.977], [3.492, 5.93, 18.332], [9.992, 10.116, 17.776], [5.422, 9.748, 22.327], [4.735, 2.076, 16.2], [8.924, 4.5, 22.32], [-0.188, 7.693, 16.258], [3.731, 2.138, 18.061], [7.689, 0.717, 16.219], [0.127, 4.136, 17.825], [5.424, 1.688, 22.26], [7.174, 4.188, 20.503], [5.42, 6.939, 22.268], [3.994, 5.134, 12.516], [3.132, 8.453, 14.214], [3.638, 4.159, 17.368], [7.396, 2.182, 18.438], [4.011, 9.621, 15.752], [0.582, 6.445, 14.708], [9.108, 1.036, 11.353], [5.554, 5.599, 18.325]]}, "run_times": ["melt and quench of 2 cells with the learned potential PET-MAD, 64 runs (152 atoms): 3,425 to 6,943 s each on 4 vCPUs (AMD EPYC, Intel Xeon).", "r²SCAN relaxation, 128 runs (152 atoms): 103 to 882 s each on 16 vCPUs (AMD EPYC, Intel Xeon).", "HSE06 single point, 4 runs (152 atoms): 341 to 690 s each on 16 vCPUs (AMD EPYC, Intel Xeon)."]}